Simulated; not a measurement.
{"formula": "K3V2MoO8", "space_group": "P-3m1", "property": "relaxed structure and formation energy", "method": {"name": "r²SCAN+U (U = 1 eV on V and 2.7 eV on Mo)", "program": "our DFT code", "known_error": "On oxides and halides with a U in our tests, it missed measured formation enthalpies by 0.03 eV per atom and volumes by 1% on average. Its competing phases and elements may have used any of our builds. Put on one zero, their energies agreed within 0.13 meV per atom in nine of ten, but about one magnetic run in fifty ended in another state."}, "notes": ["A learned potential took the relaxation's first steps, and DFT finished it. No distortion of lower symmetry was looked for, except any that an order of spins or orbitals brings, so the crystal may be unstable against one.", "The hull is built from a list of measured and predicted phases of these elements, in the same method. Most of those were relaxed by a learned potential and then loosely by DFT, which in a few left the potential's cell as it was.", "The energies of the metals with a U, and of O₂, F₂ and Cl₂, each have a shift that is fitted to measured formation enthalpies.", "A label such as K1 counts that element's sites, in the structure's order.", "The formation energy is relative to bcc K, V's fitted energy, Mo's fitted energy and O₂'s fitted energy.", "Our list of phases has no other structure of this formula, so none was compared.", "In r²SCAN+U, our DFT code puts Mo₂O₃, of which our lists have no measured sample, 0.2 eV per Mo below a mixture of Mo and MoO₂, with the metal at its fitted energy. VASP, whose U acts on other orbitals, puts it 0.1 eV above. So the energy of a reaction in which trivalent Mo changes its valence is unsure by a few tenths of an eV per Mo, which can bear on the energy above the hull. The U also works against Mo–Mo bonds, and removes the pairs of MoO₂'s measured structure.", "Its gap is called direct or indirect in the zone of the magnetic cell, which is twice as large as the crystal's primitive cell and folds its bands.", "The gap in r²SCAN+U may be too narrow, but a U on Mo or W can also open a gap in a crystal that is really a metal.", "r²SCAN+U can choose the wrong magnetic order, or give one to a crystal that really has none."], "caution": "Some of these results are doubtful; see the notes after them.", "values": {"formation_energy_eV_per_atom": -2.367, "energy_above_hull_meV_per_atom": 0, "band_gap_eV": 2.15, "gap_is_direct": false, "least_direct_gap_eV": 2.36, "density_g_per_cm3": 3.48, "volume_Å3_per_atom": 15.11, "magnetic_order": "antiferromagnetic", "kind_of_order_is_decided_in_this_method": true, "net_moment_μB_per_formula_unit": 0.0, "dimensions_of_bonding": 3, "is_polar": false, "nearest_neighbours_Å": {"V–O": 1.65, "Mo–O": 2.1, "K–O": 2.56}, "neighbours": {"K1": "12 O (6 at 2.98 and 6 at 3.32 Å)", "K2": "10 O (1 at 2.56, 6 at 2.87 and 3 at 3.05 Å)", "V": "4 O (1 at 1.65 and 3 at 1.74 Å) [VO₄ tetrahedron]", "Mo": "6 O at 2.10 Å [MoO₆ octahedron]", "O1": "1 V at 1.65 Å and 4 K (1 at 2.56 and 3 at 3.32 Å)", "O2": "1 V at 1.74 Å, 1 Mo at 2.10 Å (V–O–Mo 164°) and 4 K (2 at 2.87, 1 at 2.98 and 1 at 3.05 Å)"}, "shortest_distances_of_other_pairs_Å": {"K–V": 3.2, "K–Mo": 3.57, "V–Mo": 3.8}, "lowest_mixture_of_other_formulas": [{"formula": "K3V3O8", "space_group": "P-3m1", "share_of_atoms": 0.6, "formation_energy_eV_per_atom": -2.451, "structure_is_from": "the Materials Project"}, {"formula": "K2MoO4", "space_group": "C2/m", "share_of_atoms": 0.2, "formation_energy_eV_per_atom": -2.199, "structure_is_from": "the Materials Project"}, {"formula": "Mo2O3", "space_group": "R-3c", "share_of_atoms": 0.107, "formation_energy_eV_per_atom": -1.926, "structure_is_by_analogy": true}, {"formula": "K4V2O7", "space_group": "C2/m", "share_of_atoms": 0.093, "formation_energy_eV_per_atom": -2.389, "structure_is_from": "the Materials Project"}], "energy_above_that_mixture_meV_per_atom": -28}, "structure": {"cell": {"a": 5.742, "c": 7.408}, "sites": [["K", "1a", 0, 0, 0], ["K", "2d", "1/3", "2/3", 0.3198], ["V", "2d", "1/3", "2/3", 0.752], ["Mo", "1b", 0, 0, 0.5], ["O", "2d", "1/3", "2/3", 0.9744], ["O", "6i", 0.1701, 0.8299, 0.669]], "relaxed_in": "r²SCAN+U (U = 1 eV on V and 2.7 eV on Mo)", "before_relaxation": {"source": "a calculated one from the Alexandria database", "space_group": "P-3m1", "cell": {"a": 5.863, "c": 7.581}, "sites": [["K", "1a", 0, 0, 0], ["K", "2d", "1/3", "2/3", 0.3123], ["V", "2d", "1/3", "2/3", 0.7485], ["Mo", "1b", 0, 0, 0.5], ["O", "2d", "1/3", "2/3", 0.9702], ["O", "6i", 0.17, 0.83, 0.668]]}}, "notes_on_the_results": {"notes": ["Through its 4 O, V shares corners with 3 Mo. Through its 6 O, Mo shares corners with 6 V. That count leaves out K.", "A non-collinear magnetic order, of which none was calculated, is likely to be lower.", "Occupations of the d shells' natural orbitals, out of 1 for each spin, with U = 2.7 eV on Mo and 1 eV on V: V, majority 0.37, 0.35, 0.34, 0.32, 0.30 and minority 0.37, 0.34 × 2, 0.31, 0.28; Mo, majority 0.96, 0.95 × 2, 0.28 × 2 and minority 0.25 × 2, 0.12, 0.11 × 2."]}, "run_times": {"relaxation_and_ground_state": ["The learned potential PET-OMat, first guess at the structure, which DFT may not use (14 atoms): 7 s on 4 vCPUs (Intel Xeon).", "Our DFT code, r²SCAN+U single point, 4 runs (spin-polarised): from 12 s (14 atoms, 4×4×4 k-mesh, light settings) to 25 s (28 atoms, 32 k-points, light settings) on 4 vCPUs (Intel Xeon), summing to 63 s.", "Our DFT code, r²SCAN+U single point, 5 runs (spin-polarised): from 9 s (14 atoms, 240 k-points) to 74 s (28 atoms, 144 k-points) on 16 vCPUs, summing to 2.0 min.", "Our DFT code, r²SCAN+U relaxation, 2 runs (spin-polarised): 9 s (14 atoms, 48 k-points, 6 steps) and 17 s (28 atoms, 24 k-points, 5 steps) on 16 vCPUs (Intel Xeon).", "Our DFT code, r²SCAN+U single point (14 atoms, 48 k-points, light settings): 8 s on 4 vCPUs (Intel Xeon).", "Our DFT code, r²SCAN+U single point with band energies, 2 runs (28 atoms, 144 k-points, spin-polarised): 65 s (bands at 75 k-points) and 68 s (bands at 51 k-points) on 16 vCPUs (Intel Xeon).", "Together these used 80 vCPU-minutes."]}}